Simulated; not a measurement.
{"series": "Exchange of hydroxide, oxide or water for C₂H₄O₂, to give Ti(IV) with n × acetate, at a net charge of 0", "what_changes": "the number of ligands, n", "about": "These values are gathered from the members' own records, and the series may have further members that aren't given here. A pair of members is compared in the methods that have both. The methods disagree on it if two put it in opposite orders, each by more than any stated margin, and it's otherwise too close to tell if one is within that margin. Signs are counted likewise. A percentage is null where the mean size is within the margin. Agreement between methods doesn't show that they're right.", "quantities": [{"quantity": "log₁₀ K of exchange, with 12 outer waters", "methods_and_checks": ["Single points in def2-TZVPD and SMD water, with any CCSD(T) in a local approximation (DLPNO) and near its basis limit, on B3LYP-D4's structures and vibrations of the lowest forms that a learned potential proposed, at 25 °C. Any CCSD(T) has ωB97M-V's outer waters. All methods share their arrangements, which scatter by about 6 kJ/mol a solute, so small differences between members may be chance. We found too few measured constants of this sort to check it. As a rough guide, this is the check of our binding constants. Against 553 binding constants that were measured, or follow from measured constants, ωB97M-V's values with 12 outer waters were 2.5 powers of ten off on average (50% of their mean size), with a mean error of +1.8.", "The local approximation can err more for a metal's oxo ions than for other species. On seven such reactions it was within 0.04 eV of canonical CCSD(T) for four, and off by 1.0, 2.2 and 2.3 powers of ten for the rest, the last being for HMnO₄'s pKa with no outer waters, which it puts at −2.0 against the canonical −4.3 (about 50% off)."], "members": [{"member": "n = 1", "note": "[Ti(OH)₄(H₂O)₂] + C₂H₄O₂ ⇌ [Ti(C₂H₃O₂)(OH)₃(H₂O)] + 2 H₂O.", "ωB97M-V": 6.0, "PBE0-D3(BJ)": 6.3, "r²SCAN-D4": 5.0, "CCSD(T)": 6.8}, {"member": "n = 2", "note": "[Ti(C₂H₃O₂)(OH)₃(H₂O)] + C₂H₄O₂ ⇌ [TiO(C₂H₃O₂)₂(H₂O)₂] + H₂O.", "ωB97M-V": 3.5, "PBE0-D3(BJ)": 1.0, "r²SCAN-D4": 1.6}]}, {"quantity": "log₁₀ K of exchange, with no outer waters", "methods_and_checks": ["Single points in def2-TZVPD and SMD water, with any CCSD(T) in a local approximation (DLPNO) and near its basis limit, on B3LYP-D4's structures and vibrations of the lowest forms that a learned potential proposed, at 25 °C. Each species' form was chosen by ωB97M-V, allowing for outer waters, and so needn't be its lowest without them, or in another method. We found too few measured constants of this sort to check it. As a rough guide, this is the check of our binding constants. Against 553 binding constants that were measured, or follow from measured constants, ωB97M-V's values with no outer waters were 9.3 powers of ten off on average (185% of their mean size), with a mean error of +9.3.", "The local approximation can err more for a metal's oxo ions than for other species. On seven such reactions it was within 0.04 eV of canonical CCSD(T) for four, and off by 1.0, 2.2 and 2.3 powers of ten for the rest, the last being for HMnO₄'s pKa with no outer waters, which it puts at −2.0 against the canonical −4.3 (about 50% off)."], "members": [{"member": "n = 1", "note": "[Ti(OH)₄(H₂O)₂] + C₂H₄O₂ ⇌ [Ti(C₂H₃O₂)(OH)₃(H₂O)] + 2 H₂O.", "ωB97M-V": 6.1, "PBE0-D3(BJ)": 6.3, "r²SCAN-D4": 6.0, "LC-ωPBE-D3(BJ)": 6.9, "CCSD(T)": 6.9}, {"member": "n = 2", "note": "[Ti(C₂H₃O₂)(OH)₃(H₂O)] + C₂H₄O₂ ⇌ [TiO(C₂H₃O₂)₂(H₂O)₂] + H₂O.", "ωB97M-V": 1.7, "PBE0-D3(BJ)": 0.5, "r²SCAN-D4": 1.0, "LC-ωPBE-D3(BJ)": 2.2}]}, {"quantity": "the product's shortest bond from the centre to that ligand, in Å", "methods_and_checks": ["B3LYP-D4 in C-PCM water, with no outer waters. Each species' form was chosen by ωB97M-V, allowing for outer waters, and so needn't be its lowest without them, or in another method."], "members": [{"member": "n = 1", "note": "In [Ti(C₂H₃O₂)(OH)₃(H₂O)].", "B3LYP-D4": 2.111}, {"member": "n = 2", "note": "In [TiO(C₂H₃O₂)₂(H₂O)₂].", "B3LYP-D4": 2.127}]}]}